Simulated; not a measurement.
{"formula": "GaNbF6", "space_group": "P312", "property": "spin–orbit splittings at the band edges", "method": {"name": "r²SCAN with spin–orbit coupling", "program": "dft", "known_error": "In our tests on 11 semiconductors with no atom heavier than tellurium, r²SCAN's split-off energies were typically 5% under the measured ones (in Carrier and Wei, arXiv:cond-mat/0403409), while its gaps are usually too narrow, and its spin splittings have had only one test against measurement (Sakano et al., arXiv:1205.3005)."}, "notes": ["The bands, and so the gap, were made self-consistent with spin–orbit coupling, with no atom moved.", "Coordinates of k are in the reciprocal axes of the conventional cell.", "The remaining notes are on the crystal's structure and ground state.", "The gap of a halide in r²SCAN is typically 25 to 35% too narrow, by our tests."], "values": {"r²SCAN_gap_without_the_coupling_eV": 3.49, "r²SCAN_gap_with_the_coupling_eV": 3.47, "valence_top_at": "A", "conduction_bottom_at": "near k = (0.5, 0, 0.42)", "valence_spin_splitting_meV": 0, "valence_spin_splitting_coefficient_α_eV_Å": "under 0.05", "conduction_spin_splitting_meV": 18, "conduction_spin_splitting_coefficient_α_eV_Å": 0.11}, "structure": {"cell": {"a": 5.3, "c": 5.81}, "sites": [["Ga", "1a", 0, 0, 0], ["Nb", "1d", "1/3", "2/3", 0.5], ["F", "6l", 0.0415, 0.3747, 0.3079]], "relaxed_in": "r²SCAN", "starting_structure": "a calculated one from the Alexandria database"}, "ground_state": {"method": "r²SCAN", "program": "dft", "energy_above_hull_meV_per_atom": 75, "magnetic_order": "none"}, "notes_on_the_results": {"notes": ["Without the coupling, the conduction edge at L has three levels within 192 meV. With it, the second pair of levels there lies 163 meV higher than the first, and the third 267 meV higher. The closest fit to one threefold level has a split-off energy of 132 meV, with the reverse of the coupling's sign in p orbitals. That doesn't count as a value, since unrelated levels can fit an energy so far under their spread by chance.", "Without the coupling, the valence edge isn't a threefold level that lies clear of the other bands, so it gets no split-off energy.", "Spins at the valence edge: the band's two branches lie within 1 meV of each other. Near A they have no splitting that is linear in k, or one with a coefficient under 0.05 eV Å. The fit gives about 0.013, which is too small to be resolved here.", "Spins at the conduction edge: the band's two branches lie 18 meV apart. The edge lies 0.090 Å⁻¹ from L, where time reversal makes them meet, and 2.1 meV lower than the band there. Near L they part by 2αk, with a linear coefficient α of 0.11 eV Å along [0 2 3] and next to nothing across it. The spins keep mostly to one axis, roughly along [0 0 1]. Their component along it makes up 96% of their squared length, with each direction of k weighted by its splitting squared. Rashba's pattern makes up 11% of the spins' squared length, with the same weights."]}, "run_times": {"this_property": ["r²SCAN+SOC single point with band energies (8 atoms, 81 k-points, with a search for the band edges over many further k-points): 13 s on 16 vCPUs (AMD EPYC)."]}}